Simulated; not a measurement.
{"material": "amorphous Ta₂O₅", "defect": "Ge in place of Ta", "method": "These results are calculated by density functional theory, in the hybrid HSE06 unless a key names another functional. The film is modelled by 6 periodic cells, with no surface, which were chosen from 8 for a low energy and a wide gap. First the learned potential PET-MAD-S 1.6 quenched them from the melt at about 70 K/ps, with springs to keep hot anions from pairing. r²SCAN then aged each by keeping whichever of over 100 local disturbances lowered it, and r²SCAN+rVV10 relaxed it to zero stress. Plain r²SCAN then relaxed its atoms once more. Each site is a random Ta atom of a cell. The film only relaxes about the defect, and isn't melted or annealed with it, so an impurity that was there during growth may be bonded otherwise. Our plane-wave PAW DFT code relaxed each charge at fixed volume and spin, first in r²SCAN (500 eV) from distorted starts and from the neighbouring charges' structures, and then in HSE06 (450 eV) from the best of those, at Γ. Spin–orbit coupling and zero-point motion are left out. Charged cells have Kumagai and Oba's correction, and vertical levels that of Gake et al., both in our own code, with the film's dielectric constants from perturbation theory in r²SCAN, at Γ in one to three of its cells.", "known_error": "In our tests, mostly on vacancies, H and main-group guests in oxides and nitrides, a site's thermodynamic level in HSE06 moved by 0.05 eV in VASP at the same structures (root mean square), by 0.2 in a cell four times as large, and by 0.2 with 60% more starts, which moved a mean of six sites by 0.1. Most hardly moved, and a few by 1 eV or more. Those starts moved HSE06's vertical levels by 0.4 eV, and formation energies in both HSE06 and r²SCAN by 0.2, apart from two sites in Si₃N₄. Where we compared them, HSE06's gaps of such cells lay from about 1.5 eV under measured ones (SiO₂ and AlN) to about 1 over (Nb₂O₅), so whether a level near an edge is in a real film's gap isn't settled.", "check_against_measurements": "In HSE06, eleven vertical levels in amorphous oxides were 0.9 eV from measured absorption, photoemission and detrapping energies (root mean square), which misses our bar of 0.6, though an absorption also has the attraction that these leave out. The error in a change was 1.2 eV, against 2.1 for predicting none. HSE06's thermodynamic levels in two silicate glasses failed against redox potentials in melts: under 80% of pairs were in order, and changes were worse than predicting none. A melt compensates each charge and these cells don't, and the errors follow the defect's charge, by about 1 eV for each unit.", "definitions": "A level is the Fermi level at which two relaxed charges are equal in energy, whatever barrier lies between them. A vertical level keeps the atoms of its first charge, and has no attraction between electron and hole. Each method's edges are its own highest filled and lowest empty levels of the same cell with nothing added. They can be tail states, and they and the film's own traps can lie on the miscoordinated atoms that a fast quench leaves. U is the level at which a charge gains an electron less that at which it loses one. It is given only at sites where every carrier is on or beside the defect, and the spin on the Ge changes in both steps with no bond between anions made or broken, so its mean needn't be the difference of the mean levels. A carrier counts as spread if under about half of it lies in a sphere of 15 atoms' volume. So small a cell can't hold a shallow, hydrogen-like state. A state with no unpaired electron is spin-restricted. Each method has its own state of each charge, which is the lowest that it found, except that one with a spread carrier has to be 0.7 eV lower to count, and one with a carrier trapped elsewhere 0.5 eV. Charges that weren't tried can be lower, as the film itself can trap further carriers. A bond is any contact within 0.45 Å of the covalent radii's sum that no third atom bridges at over 80°. Formation energies have the Fermi level at the method's own valence edge, and exchange atoms with Ge and bcc Ta. They leave out what the glass itself gained, where undoing the defect shows a gain. If the Ge held all the change, its formal valence would be the charge plus 5. An atom's spin or share is that in its Voronoi cell.", "charges_tried": ["0", "−1", "−2", "−3"], "site": "3 of 6", "place_angstrom": [1.44, 5.05, 4.26], "bonds_of_the_Ta_that_was_there_in_r2scan": "O at 1.82, O at 1.89, O at 1.89, O at 1.97, O at 2.06 Å", "the_host_cells_atoms_by_number_of_bonds_in_r2scan": {"O": {"2": 53, "3": 22}, "Ta": {"5": 11, "6": 16, "7": 3}}, "structure_before_relaxing_made_from_the_r2scan_host": {"lattice_angstrom": [[11.624, -0.407, 0.183], [-0.397, 11.579, -0.076], [0.184, -0.077, 10.814]], "positions_angstrom": {"O1": [2.91, 5.74, 5.23], "O2": [9.47, 3.87, 9.41], "O3": [9.46, 6.57, 5.04], "O4": [4.05, 11.35, 11.11], "O5": [1.87, 8.79, 4.01], "O6": [4.8, 4.68, 3.79], "O7": [8.58, 9.22, 6.25], "O8": [9.9, 10.97, 2.96], "O9": [0.18, 5.49, 5.6], "O10": [2.19, 9.93, 1.69], "O11": [-0.23, 8.32, 6.18], "O12": [9.39, 3.57, 1.46], "O13": [-0.16, 4.14, 3.32], "O14": [2.23, 11.22, 5.72], "O15": [3.24, 1.93, 1.43], "O16": [4.48, 6.99, 6.96], "O17": [4.44, 8.81, 9.88], "O18": [5.48, 8.97, 5.09], "O19": [1.56, 3.87, 1.14], "O20": [4.92, 6.21, 9.63], "O21": [5.24, 0.93, 8.6], "O22": [9.74, 9.31, 0.92], "O23": [8.48, 1.84, 3.33], "O24": [10.16, 2.31, 7.24], "O25": [7.59, 8.34, 3.46], "O26": [4.18, 1.59, 3.75], "O27": [10.09, -0.37, 7.92], "O28": [4.41, 3.44, 9.27], "O29": [1.49, 6.33, 2.96], "O30": [11.2, 1.51, 1.53], "O31": [-0.09, 6.08, 8.19], "O32": [5.13, 4.33, 6.66], "O33": [-0.27, 8.4, 2.58], "O34": [5.94, 2.55, 2.35], "O35": [7.23, 10.84, 2.43], "O36": [6.73, 3.68, 8.77], "O37": [1.76, 13.21, -1.05], "O38": [2.32, 7.27, 9.05], "O39": [6.88, 7.98, 7.79], "O40": [6.9, 8.16, 10.64], "O41": [7.65, 4.67, 3.51], "O42": [7.25, 4.02, 0.59], "O43": [9.58, 0.05, 10.85], "O44": [4.47, 10.83, 3.06], "O45": [11.07, 4.9, 0.4], "O46": [9.02, 6.4, 2.07], "O47": [0.69, 7.58, 11.17], "O48": [9.08, 4.74, 6.98], "O49": [2.39, 8.75, 6.8], "O50": [6.99, 10.84, 4.9], "O51": [8.37, 1.56, 9.04], "O52": [4.29, 4.05, 0.85], "O53": [3.9, 2.04, 6.41], "O54": [9.53, 7.35, 7.84], "O55": [-0.35, 10.74, 5.89], "O56": [5.95, 5.96, 11.87], "O57": [0.88, 0.93, 7.91], "O58": [3.18, -1.08, 8.9], "O59": [7.08, 11.04, 7.51], "O60": [3.07, 7.34, 1.13], "O61": [5.25, 8.53, 2.11], "O62": [0.72, -0.31, 0.19], "O63": [7.61, 5.75, 9.79], "O64": [0.04, 9.92, 8.49], "O65": [0.96, 2.04, 5.49], "O66": [4.92, 9.73, 7.63], "O67": [6.52, 6.42, 5.03], "O68": [2.02, 0.41, 3.39], "O69": [6.92, -0.78, 10.13], "O70": [1.96, 4.55, 9.61], "O71": [7.03, 2.34, 6.74], "O72": [9.84, 0.5, 5.37], "O73": [8.9, 9.35, 9.11], "O74": [9.72, 6.78, 10.38], "O75": [2.49, 3.43, 3.85], "Ta76": [10.29, 7.63, 1.27], "Ta77": [10.3, 11.22, 1.13], "Ta78": [0.98, 6.12, 9.67], "Ta79": [8.75, 0.09, 3.91], "Ta80": [5.81, 4.73, 10.26], "Ta81": [4.82, 5.68, 5.52], "Ta82": [10.14, 9.24, 7.38], "Ta83": [10.43, 6.03, 6.7], "Ta84": [1.26, 9.54, 5.57], "Ta85": [11.37, 3.35, 1.74], "Ta86": [9.15, 4.9, 10.83], "Ta87": [5.32, 2.56, 7.62], "Ta88": [5.12, -0.74, 9.55], "Ta89": [1.64, 8.18, 2.1], "Ta90": [2.95, 3.08, 10.59], "Ta91": [7.98, 7.63, 9.27], "Ta92": [4.91, 7.6, 0.51], "Ta93": [6.03, 9.7, 3.36], "Ta94": [8.53, -0.27, 9.2], "Ta95": [7.65, 3.27, 2.39], "Ta96": [1.54, -0.26, 9.19], "Ta97": [6.67, 9.5, 6.53], "Ta98": [4.18, 3.25, 2.73], "Ta99": [2.67, 1.37, 5.02], "Ta100": [3.47, 0.06, 2.2], "Ta101": [11.16, 0.83, 6.7], "Ta102": [8.04, 6.6, 3.88], "Ta103": [8.47, 3.08, 7.84], "Ta104": [3.69, 8.22, 8.07], "Ge105": [1.44, 5.05, 4.26]}}, "gap_in_hse06_ev": 4.79, "gap_in_r2scan_ev": 3.71, "levels": [{"charges": "0/−1", "above_valence_edge_in_hse06_ev": 1.02, "below_conduction_edge_in_hse06_ev": 3.77, "above_valence_edge_in_r2scan_ev": 0.33, "notes_on_hse06": ["Here the spin changes on the atoms beside the Ge, and hardly on the Ge itself."]}, {"charges": "−1/−2", "above_valence_edge_in_hse06_ev": 5.01, "below_conduction_edge_in_hse06_ev": -0.22, "above_valence_edge_in_r2scan_ev": 4.11, "notes_on_hse06": ["Here it lies above the conduction edge, so charge −2 is at best metastable."]}, {"charges": "−2/−3", "above_valence_edge_in_hse06_ev": 3.15, "below_conduction_edge_in_hse06_ev": 1.65, "above_valence_edge_in_r2scan_ev": 2.43}, {"charges": "−1/−3", "above_valence_edge_in_hse06_ev": 4.08, "below_conduction_edge_in_hse06_ev": 0.71, "above_valence_edge_in_r2scan_ev": 3.27}], "vertical_levels": [{"from_charge": "0", "to_charge": "−1", "above_valence_edge_in_hse06_ev": 2.9, "below_conduction_edge_in_hse06_ev": 1.89}, {"from_charge": "−2", "to_charge": "−1", "above_valence_edge_in_hse06_ev": 1.93, "below_conduction_edge_in_hse06_ev": 2.86}, {"from_charge": "−2", "to_charge": "−3", "above_valence_edge_in_hse06_ev": 4.74, "below_conduction_edge_in_hse06_ev": 0.05}, {"from_charge": "−3", "to_charge": "−2", "above_valence_edge_in_hse06_ev": 1.51, "below_conduction_edge_in_hse06_ev": 3.29}], "u_by_charge_in_hse06_ev": {"−2": -1.87}, "states_in_hse06": [{"charge": "0", "unpaired_electrons": 1, "carriers": "on or beside the defect", "lowest_of_the_charges_tried_at_fermi_levels": "below 1.02 eV", "formation_energy_in_r2scan_ev": 6.78, "bonds_of_the_added_Ge": "O at 1.75, O at 1.77, O at 1.78, O at 1.87, O at 1.99 Å", "atoms_with_most_spin": [{"atom": "O1", "spin": 0.78, "from_the_added_atom_angstrom": 2.0, "bonds": "Ge at 1.99, Ta at 2.01 Å"}, {"atom": "O6", "spin": 0.22, "from_the_added_atom_angstrom": 3.3, "bonds": "Ta at 1.94, Ta at 1.99 Å"}], "other_minima": [{"uncorrected_energy_over_this_in_hse06_ev": 0.28, "unpaired_electrons": 1}, {"uncorrected_energy_over_this_in_hse06_ev": 0.55, "unpaired_electrons": 1}], "unpaired_electrons_tried_in_either_method": [1], "starts": {"HSE06": 3, "r²SCAN": 9}, "largest_force_ev_per_angstrom": 0.021, "relaxed_positions_of_atoms_that_moved_over_0.15_angstrom": {"O1": [2.92, 5.83, 5.06], "O6": [4.62, 4.94, 3.79], "O9": [0.32, 5.57, 5.53], "O13": [-0.17, 4.31, 3.31], "O26": [4.18, 1.93, 4.03], "O34": [5.84, 2.78, 2.47], "O53": [3.84, 2.03, 6.59], "O68": [2.19, 0.45, 3.47], "O75": [2.32, 3.67, 3.78], "Ta98": [3.99, 3.33, 2.81], "Ta99": [2.71, 1.32, 5.16], "Ge105": [1.32, 5.1, 4.14]}}, {"charge": "−1", "unpaired_electrons": 0, "lowest_of_the_charges_tried_at_fermi_levels": "above 1.02 eV and below 4.08 eV", "formation_energy_in_r2scan_ev": 7.1, "correction_included_in_hse06_ev": 0.21, "bonds_of_the_added_Ge": "O at 1.76, O at 1.80, O at 1.81, O at 1.83, O at 1.95 Å", "unpaired_electrons_tried_in_either_method": [0], "starts": {"HSE06": 1, "r²SCAN": 9}, "largest_force_ev_per_angstrom": 0.03, "relaxed_positions_of_atoms_that_moved_over_0.15_angstrom": {"O9": [0.22, 5.56, 5.47], "O13": [-0.08, 4.34, 3.3], "O19": [1.47, 3.72, 1.06], "O26": [4.21, 1.9, 4.04], "O30": [11.07, 1.51, 1.68], "O53": [3.83, 1.99, 6.6], "O68": [2.19, 0.46, 3.45], "O75": [2.37, 3.67, 3.72], "Ta98": [4.06, 3.32, 2.82]}}, {"charge": "−2", "unpaired_electrons": 1, "carriers": "on or beside the defect", "formation_energy_in_r2scan_ev": 11.21, "correction_included_in_hse06_ev": 0.51, "bonds_of_the_added_Ge": "O at 1.81, O at 1.85, O at 1.94, O at 1.99 Å", "atoms_with_most_spin": [{"atom": "Ge105", "spin": 0.5}, {"atom": "O1", "spin": 0.11, "from_the_added_atom_angstrom": 1.8, "bonds": "Ge at 1.81, Ta at 1.92 Å"}], "other_minima": [{"uncorrected_energy_over_this_in_hse06_ev": -0.26, "unpaired_electrons": 1, "carriers": "some trapped elsewhere in the film"}], "unpaired_electrons_tried_in_either_method": [1], "starts": {"HSE06": 2, "r²SCAN": 10}, "largest_force_ev_per_angstrom": 0.014, "relaxed_positions_of_atoms_that_moved_over_0.15_angstrom": {"O1": [2.71, 5.19, 5.55], "O3": [9.31, 6.6, 5.09], "O5": [1.53, 9.01, 4.28], "O6": [4.58, 4.72, 3.58], "O8": [10.04, 11.12, 3.07], "O9": [0.05, 5.43, 5.46], "O10": [2.59, 9.78, 2.01], "O14": [2.13, 11.3, 5.86], "O16": [4.56, 6.99, 6.78], "O22": [10.36, 9.12, 1.4], "O25": [7.59, 8.26, 3.31], "O28": [4.35, 3.6, 9.13], "O29": [3.5, 7.19, 3.96], "O32": [5.12, 4.4, 6.41], "O33": [0.56, 7.47, 2.35], "O35": [7.44, 10.74, 2.44], "O38": [2.47, 6.92, 8.84], "O43": [9.67, -0.24, 10.95], "O44": [4.76, 10.97, 3.02], "O46": [9.25, 6.31, 2.16], "O47": [0.55, 7.65, 10.51], "O49": [2.48, 8.74, 6.98], "O51": [8.42, 1.59, 9.18], "O57": [0.77, 1.05, 8.03], "O58": [3.22, -0.88, 8.86], "O60": [3.11, 7.2, 1.15], "O64": [0.2, 9.96, 8.3], "O67": [6.36, 6.37, 4.74], "O68": [2.17, 0.34, 3.4], "O70": [1.78, 4.35, 9.58], "O74": [9.6, 6.84, 10.56], "O75": [2.4, 3.22, 3.88], "Ta76": [10.73, 7.34, 1.29], "Ta77": [10.44, 11.14, 1.23], "Ta78": [0.97, 6.07, 9.5], "Ta81": [4.46, 5.87, 5.17], "Ta84": [1.2, 9.64, 5.92], "Ta87": [5.29, 2.85, 7.43], "Ta88": [5.11, -0.56, 9.41], "Ta89": [2.37, 8.03, 2.69], "Ta98": [4.05, 3.19, 2.66], "Ta100": [3.65, 0.03, 2.2], "Ta104": [3.84, 8.05, 8.08], "Ge105": [1.4, 4.82, 4.36]}}, {"charge": "−3", "unpaired_electrons": 0, "carriers": "on or beside the defect", "lowest_of_the_charges_tried_at_fermi_levels": "above 4.08 eV", "formation_energy_in_r2scan_ev": 13.65, "correction_included_in_hse06_ev": 0.98, "bonds_of_the_added_Ge": "O at 1.85, O at 1.86 Å", "unpaired_electrons_tried_in_either_method": [0, 2], "starts": {"HSE06": 1, "r²SCAN": 28}, "largest_force_ev_per_angstrom": 0.025, "relaxed_positions_of_atoms_that_moved_over_0.15_angstrom": {"O1": [2.75, 5.2, 5.56], "O5": [1.54, 8.93, 4.35], "O6": [4.66, 4.68, 3.61], "O8": [10.05, 11.08, 3.08], "O9": [0.06, 5.56, 5.48], "O10": [2.62, 9.73, 2.08], "O11": [-0.33, 8.33, 6.29], "O12": [9.38, 3.48, 1.34], "O13": [-0.28, 4.07, 3.23], "O14": [2.14, 11.29, 5.83], "O16": [4.59, 6.98, 6.79], "O22": [10.28, 9.11, 1.37], "O25": [7.6, 8.23, 3.28], "O26": [4.3, 1.5, 3.71], "O28": [4.33, 3.59, 9.15], "O29": [3.58, 7.19, 3.98], "O32": [5.14, 4.39, 6.44], "O33": [0.51, 7.57, 2.33], "O35": [7.47, 10.71, 2.44], "O38": [2.46, 6.89, 8.83], "O43": [9.65, -0.22, 10.95], "O44": [4.81, 10.92, 2.99], "O45": [11.08, 5.03, 0.48], "O46": [9.23, 6.27, 2.11], "O47": [0.53, 7.66, 10.48], "O49": [2.48, 8.73, 7.02], "O51": [8.43, 1.6, 9.18], "O57": [0.76, 1.07, 8.03], "O58": [3.21, -0.84, 8.85], "O60": [3.1, 7.17, 1.18], "O64": [0.21, 9.98, 8.28], "O67": [6.42, 6.35, 4.78], "O68": [2.18, 0.32, 3.38], "O70": [1.77, 4.34, 9.61], "O72": [9.74, 0.59, 5.46], "O74": [9.57, 6.85, 10.53], "O75": [2.51, 3.14, 3.85], "Ta76": [10.7, 7.34, 1.27], "Ta77": [10.42, 11.13, 1.23], "Ta78": [0.95, 6.06, 9.51], "Ta81": [4.48, 5.84, 5.18], "Ta84": [1.22, 9.65, 5.97], "Ta87": [5.29, 2.84, 7.44], "Ta88": [5.1, -0.59, 9.42], "Ta89": [2.36, 8.0, 2.74], "Ta93": [6.19, 9.64, 3.35], "Ta98": [4.06, 3.15, 2.69], "Ta100": [3.68, 0.0, 2.22], "Ta104": [3.84, 8.01, 8.1], "Ge105": [1.44, 5.26, 4.26]}}]}